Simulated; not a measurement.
{"formula": "Ca2RhIr3Sb4", "space_group": "P-4m2", "property": "orbital make-up of the electronic states", "method": {"name": "r²SCAN, with Löwdin's projections of the states", "program": "our DFT code", "known_error": "In our tests on 61 crystals, our DFT code and VASP agreed within 0.05 eV on a centre and 1 point on a share nine times in ten, but another choice of orbitals often changes a share by 10 to 60% of itself, and typically moves a centre by 0.1 eV, or by 0.3 for an early metal's d and 0.7 for a metal's p."}, "notes": ["Our DFT code projects the states on free atoms' orbitals, made orthogonal by Löwdin's method, and our own script averages over energy, so counts and shares are approximate.", "A shell's centre is the mean energy of the middle 80% of its filled states, over all its element's atoms, and its marks are the means around their 10% and 90% points. Its count includes its share of the bonds, so a formally empty shell has one too.", "Energies are from the Fermi level, and states are counted down to −12 eV, or −17 for Sb 5s and Sb 5p. A shell may have gaps between its marks, so its centre is a mean and needn't be a level. Weight in a distant band can pull a mark far out, and the centre too.", "Densities of states are of both spins, and are converged to about 5%, except beside narrow peaks and in dips. Those at the Fermi level are averaged over about 0.1 eV, so beside a steep edge they take in its tail.", "The rest of the states lies in shells that aren't named, such as most elements' outer s, or in no orbital, as between the atoms. Most metals' empty p shells aren't projected on, so their neighbours' counts and shares take in part of that weight.", "The empty d shell of Ca is projected on for the shares, and not for the counts.", "The d shell of Ca is wide enough to take in part of the neighbours' states, so its weight at the Fermi level can be too high.", "These states are calculated without spin–orbit coupling, which would split Ir 5d and Sb 5p."], "caution": "The crystal's structure or ground state is in some doubt; see the notes after the results.", "structure": {"cell": {"a": 4.489, "c": 10.615}, "sites": [["Ca", "2g", 0, 0.5, 0.2459], ["Rh", "1a", 0, 0, 0], ["Ir", "1b", 0.5, 0.5, 0], ["Ir", "2g", 0, 0.5, 0.6258], ["Sb", "1c", 0.5, 0.5, 0.5], ["Sb", "1d", 0, 0, 0.5], ["Sb", "2g", 0, 0.5, 0.8686]], "relaxed_in": "r²SCAN", "starting_structure": "a calculated one from the Alexandria database"}, "values": {"filled_shells": {"Rh 4d": {"electrons_per_atom": 8.6, "centre_eV": -2.7, "lower_mark_eV": -4.7, "upper_mark_eV": -1.3}, "Ir 5d": {"electrons_per_atom": 8.3, "centre_eV": -3.03, "lower_mark_eV": -5.3, "upper_mark_eV": -1.2}, "Sb 5s": {"electrons_per_atom": 1.6, "centre_eV": -10.48, "lower_mark_eV": -12.1, "upper_mark_eV": -5.2}, "Sb 5p": {"electrons_per_atom": 3.5, "centre_eV": -4.3, "lower_mark_eV": -6.7, "upper_mark_eV": -0.9}}, "states_at_the_fermi_level_per_eV_per_atom": 0.41, "mean_states_per_eV_per_atom_in_ranges_from_the_fermi_level": {"−1.5 to 0 eV": 0.5, "−0.3 to 0 eV": 0.44, "0 to 0.3 eV": 0.49, "0 to 1.5 eV": 0.42}, "shares_at_the_fermi_level_percent": {"Ir 5d": 30, "Sb 5p": 29, "Rh 4d": 16, "Ca 3d": 14, "Sb 5s": 2, "the rest": 9}, "states_at_the_fermi_level_per_eV_per_atom_of_its_element": {"Ca 3d": 0.28, "Rh 4d": 0.64, "Ir 5d": 0.42, "Sb 5s": 0.022, "Sb 5p": 0.3}}, "ground_state": {"method": "r²SCAN", "program": "our DFT code", "energy_above_hull_meV_per_atom": 60, "magnetic_order": "ferromagnetic", "kind_of_order_is_decided_in_this_method": false}, "notes_on_the_results": {"notes": ["Within 1.5 eV of the Fermi level the density of states, per eV and atom and averaged over about 0.1 eV, is highest (0.69) at the lower end of that range. Within 1.5 eV of the Fermi level it is lowest (0.24) at +1.35 eV.", "The remaining notes are on the crystal's structure and ground state.", "The magnetic order is undecided, since the lowest states are too close to rank with confidence. DFT often gives a metal weak moments that the real one lacks, so this one's may not be real."]}, "run_times": {"this_property": ["Our DFT code, r²SCAN single point with density of states, 2 runs (10 atoms, 256 k-points, 1,575-point k-mesh for the density of states, spin-polarised): 77 s each on 16 vCPUs (AMD EPYC).", "Of these, the runs added for the analysis of the shells (methods run: r²SCAN) used 21 vCPU-minutes.", "Of these, the runs added for the analysis of the Fermi level (methods run: r²SCAN) used 21 vCPU-minutes.", "A calculation may also rest on runs that weren't added for it."]}}